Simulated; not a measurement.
{"formula": "BaAlNbO5", "space_group": "C2/c", "property": "spin–orbit splittings at the band edges", "method": {"name": "r²SCAN with spin–orbit coupling", "program": "dft", "known_error": "In our tests on 11 semiconductors with no atom heavier than tellurium, r²SCAN's split-off energies were typically 5% under the measured ones (in Carrier and Wei, arXiv:cond-mat/0403409), while its gaps are usually too narrow, and its spin splittings have had only one test against measurement (Sakano et al., arXiv:1205.3005)."}, "notes": ["The bands, and so the gap, were made self-consistent with spin–orbit coupling, with no atom moved.", "The crystal has an inversion, which with time reversal keeps every level twofold, so no band's spins are split.", "Coordinates of k are in the reciprocal axes of the conventional cell.", "The remaining notes are on the crystal's structure and ground state.", "In a wide-gap oxide of Ti, V, Nb, Ta, Mo or W, the gap in r²SCAN is typically 0 to 15% below the measured edge of absorption, by our tests."], "values": {"r²SCAN_gap_without_the_coupling_eV": 3.47, "r²SCAN_gap_with_the_coupling_eV": 3.46, "valence_top_at": "near k = (0.47, 0.01, −0.12)", "conduction_bottom_at": "zone-boundary point k = (0.5, 0.5, 0)", "valence_spin_splitting_meV": 0, "valence_spin_splitting_coefficient_α_eV_Å": 0, "conduction_spin_splitting_meV": 0, "conduction_spin_splitting_coefficient_α_eV_Å": 0}, "structure": {"cell": {"a": 7.042, "b": 9.358, "c": 7.524, "beta": 114.39}, "sites": [["Ba", "4e", 0, 0.3321, 0.25], ["Al", "4e", 0, 0.6898, 0.25], ["Nb", "4a", 0, 0, 0], ["O", "4e", 0, 0.0556, 0.25], ["O", "8f", 0.0856, 0.1989, 0.605], ["O", "8f", 0.204, 0.4281, 0.8987]], "relaxed_in": "r²SCAN", "starting_structure": "a guess, made by putting other elements into a known structure and scaling its cell"}, "ground_state": {"method": "r²SCAN", "program": "dft", "energy_above_hull_meV_per_atom": 56, "magnetic_order": "none"}, "notes_on_the_results": {"notes": ["Without the coupling, neither edge is a threefold level that lies clear of the other bands, so no split-off energy is given."]}, "run_times": {"this_property": ["r²SCAN+SOC single point with band energies (16 atoms, 45 k-points, with a search for the band edges over many further k-points): 15 s on 16 vCPUs (AMD EPYC)."]}}